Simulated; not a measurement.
{"formula": "Ti6ZnSn", "space_group": "Pm-3", "property": "a calculation that gave no result", "of": {"calculation": "the spins' linear response", "settings": {"transition": "Néel", "functional": "r2SCAN"}}, "method": {"name": "the spins' linear response, for the crystal as relaxed in r²SCAN", "program": "dft"}, "caution": "The crystal's structure or ground state is in some doubt; see the notes after the results.", "structure": {"cell": {"a": 5.149}, "sites": [["Ti", "6f", 0.244, 0, 0.5], ["Zn", "1a", 0, 0, 0], ["Sn", "1b", 0.5, 0.5, 0.5]], "relaxed_in": "r²SCAN", "starting_structure": "a calculated one from the Open Quantum Materials Database"}, "ground_state": {"method": "r²SCAN", "program": "dft", "energy_above_hull_meV_per_atom": 35, "magnetic_order": "antiferromagnetic"}, "notes_on_the_results": {"notes": ["The calculation in r²SCAN gave no ordering temperature. The response couldn't be completed, as happens where a moment dies on the finer mesh or the state is unstable, so there are no values.", "The remaining notes are on the crystal's structure and ground state.", "DFT often gives a metal weak moments that the real one lacks, so this one's may not be real.", "In its magnetic order, a distortion strains the crystal by up to 0.3%, which is averaged out in the structure that is given."]}, "run_times": {"this_calculation": ["r²SCAN single point (16 atoms, 54 k-points, spin-polarised, light settings): 25 s on 4 vCPUs (AMD EPYC).", "r²SCAN single point with exchange couplings, stopped by an error (16 atoms, 432 k-points, spin-polarised): 34 min on 16 vCPUs (AMD EPYC).", "Together these used 9.0 vCPU-hours."]}}